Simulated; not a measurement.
{"step": "Si–H + HF → Si–F + H₂", "site": "a dangling bond on Si, backed by three C", "place": "0.8 Å into the 4H-SiC from interface 1, 4H-SiC(11-20) under SiO₂", "stack": "SiO₂ on 4H-SiC(11-20)", "series": ["a molecule that takes the H off one passivated site (at H162, a dangling bond on Si, backed by three C) in a stack of SiO₂ on 4H-SiC(11-20), by the molecule"], "model": "The clean cell has 247 atoms and is 10.7 × 10.1 Å in the plane. It repeats 15 Å of 4H-SiC and 11 Å of amorphous SiO₂, with no vacuum. In the plane the 4H-SiC has r²SCAN's lattice constant (a = 3.078 Å). The film is one small, fully bonded network of about 2.2 g/cm³, which stands in for the glass. Interface 1 has seven Si–O, four C–Si and three C–O bonds to the film. Interface 2 has seven Si–O, five C–Si and two C–O bonds to the film. The cell is one of 48 networks that were annealed by switching bonds under a model of springs, with four H atoms on chosen sorts of site. The learned potential PET-MAD relaxed the lowest, and r²SCAN chose among eight for a low energy, a clean gap, a small field in the channel and a usual density. The cell was aged until 47 anneals and pushes with PET-MAD proposed nothing that r²SCAN put 0.01 eV lower. r²SCAN then relaxed its atoms and its period. A real interface has many local structures, and this is only one.", "method": "Plane-wave PAW DFT in our DFT code, with waves that fade out about a cutoff of 510 eV and end at 561, the one k-point (¼, ¼, ¼) and 0.01 eV of Gaussian smearing. A model of springs sketched routes for this step, with its possible partners and the sides from which they meet. A learned potential followed those, and proposed 3 routes. The meta-GGA r²SCAN took a single point at each one's top, and relaxed the ends of each, with all atoms free in a fixed lattice. It ran a climbing-image nudged elastic band of five inner images on 3 of them, and the one with about the lowest top is given, with a preference for the named bonds and for low ends. The screened hybrid HSE06 then relaxed that route's ends and band again. The values in the double range-separated hybrid HISS are single points on HSE06's structures. The values in r²SCAN+rVV10 and the GGA RPBE are single points on r²SCAN's structures. The periodic images of each stage's fitted dipole are removed by this study's own model of layered dielectrics. Every functional's start, top and end were solved with a search for lower electronic states. This is one step at one site of one model, and another mechanism can be lower. The energies have no vibrations, tunnelling or temperature.", "known_errors": "Against 10 measured activation energies of H₂'s reaction with dangling bonds and of the H's loss, with zero-point terms, HSE06 was 0.35 eV off on average (16% of their size). That missed our marks, but beat predicting no change between like cases. The others' mean misses were: HISS 0.36 eV (17%), r²SCAN 0.39 eV (18%). At the Si and Ge of a channel, its barriers counted from H₂ in the gas were on average 0.33 eV too low (21%), and its energies to free an H atom 0.48 eV too high (18%). Some of the measured barriers count from H₂ dissolved in the oxide, which could move that first error by 0.1 eV (6%) either way. Those are all in Si, SiGe, SiC or SiO₂, and no other material's, passivant's or step's energy was checked. In 162 cases drawn at random, a wider search from another seed found a top over 0.1 eV lower in r²SCAN for 11, by up to 1.05 eV (65% of its barrier). In 124 cases, VASP's r²SCAN barrier on the same structures differed by 0.01 eV on average (0.9%). A site alone was relaxed once from the clean stack's structure, with no search for lower forms. ", "notes": ["In HSE06 the program warned that an end may lie above its minimum, which would make the barrier from it too low."], "conventions": "The reaction energy is the end's less the start's. Each is this route's own local minimum, with the reactants or the products side by side, and their lowest form can lie well under it. Atoms keep their numbers in the clean stack, but for added ones and the site's own H, which follow those, and z runs across the layers. Each near atom is given in one periodic image, so a bond may cross the cell's edge. An IAO charge is an atom's charge in our DFT code's intrinsic atomic orbitals.", "bonds_in_HSE06": {"broken": ["Si149–H248", "F249–H250"], "formed": ["Si149–F249", "H248–H250"]}, "barrier_eV": {"HSE06": 2.06, "HISS": 2.24, "r²SCAN": 1.97, "r²SCAN+rVV10": 1.96, "RPBE": 1.87}, "reverse_barrier_eV": {"HSE06": 1.46, "HISS": 1.62, "r²SCAN": 1.43, "r²SCAN+rVV10": 1.42, "RPBE": 1.22}, "reaction_energy_eV": {"HSE06": 0.61, "HISS": 0.62, "r²SCAN": 0.54, "r²SCAN+rVV10": 0.54, "RPBE": 0.65}, "eV over the neutral passivated site alone and HF in the gas": {"start": {"HSE06": -0.06, "HISS": -0.15, "r²SCAN": -0.25, "r²SCAN+rVV10": -0.41, "RPBE": 0.36}, "top": {"HSE06": 2.0, "HISS": 2.09, "r²SCAN": 1.72, "r²SCAN+rVV10": 1.54, "RPBE": 2.23}, "end": {"HSE06": 0.55, "HISS": 0.47, "r²SCAN": 0.3, "r²SCAN+rVV10": 0.13, "RPBE": 1.01}}, "eV over the neutral passivated site alone and H₂ in the gas": {"start": {"HSE06": 0.93, "HISS": 0.9, "r²SCAN": 0.99, "r²SCAN+rVV10": 0.89, "RPBE": 1.24}, "top": {"HSE06": 2.99, "HISS": 3.14, "r²SCAN": 2.96, "r²SCAN+rVV10": 2.84, "RPBE": 3.11}, "end": {"HSE06": 1.54, "HISS": 1.52, "r²SCAN": 1.54, "r²SCAN+rVV10": 1.43, "RPBE": 1.89}}, "reaction_energy_between_the_separated_parts_eV": {"HSE06": -0.99, "HISS": -1.05, "r²SCAN": -1.24, "r²SCAN+rVV10": -1.3, "RPBE": -0.88}, "agreement_of_the_functionals": {"spread_of_the_barrier": "0.37 eV, or 18% of HSE06's barrier", "all_give_the_reaction_energy_one_sign": true}, "paths": {"HSE06": {"distance_along_it_angstrom": [0.0, 1.61, 3.26, 4.32, 6.06, 7.28, 7.99], "uncorrected_energy_eV": [0.0, -0.01, 0.02, 0.35, 2.06, 0.74, 0.6], "lengths_angstrom": {"Si149–H248": [1.47, 1.47, 1.46, 1.46, 1.69, 2.4, 2.47], "Si149–F249": [3.87, 3.95, 3.59, 3.3, 2.02, 1.62, 1.6], "H248–H250": [2.06, 2.08, 1.96, 1.5, 0.93, 0.74, 0.74], "F249–H250": [0.94, 0.94, 0.94, 0.93, 1.2, 1.81, 2.03]}}, "r²SCAN": {"distance_along_it_angstrom": [0.0, 0.67, 2.48, 3.77, 5.24, 6.19, 7.17], "uncorrected_energy_eV": [0.0, 0.06, 0.04, 0.5, 1.97, 0.88, 0.54], "lengths_angstrom": {"Si149–H248": [1.47, 1.47, 1.46, 1.47, 1.69, 2.24, 2.49], "Si149–F249": [3.94, 4.11, 3.53, 3.18, 2.04, 1.65, 1.61], "H248–H250": [2.07, 1.91, 1.89, 1.35, 0.92, 0.74, 0.74], "F249–H250": [0.94, 0.93, 0.95, 0.94, 1.21, 1.76, 2.03]}}}, "hydrogen's_vibrations_in_r²SCAN": {"moving_atoms_with_all_others_held": ["H248", "H250"], "harmonic_modes_per_cm": {"start": [597, 765, 791, 829, 2257, 3451], "top": ["628i", 512, 967, 1151, 1631, 2348], "end": [449, 604, 775, 867, 1044, 4323]}, "zero_point_energy_to_add_eV": {"barrier": {"H": -0.129, "D": -0.091}, "reverse_barrier": {"H": -0.09, "D": -0.064}, "reaction_energy": {"H": -0.039, "D": -0.028}}}, "rates": {"about": "Estimates as (kT/h) exp(−barrier/kT), with any zero-point term above, and with no entropy or tunnelling. They are for atoms that already lie as at that end, so the supply of a reactant isn't in them. A barrier under 0.15 eV has none, nor has a path with no top between its ends, or an end that is held or that lies over a dip. The isotope ratio is from the harmonic partition functions of the modes above. An error of 0.1 eV is a factor of 18 at 125 °C, and of 6 at 400 °C.", "forward at 125 °C": {"log10_per_second": {"HSE06": -11.5, "HISS": -13.8, "r²SCAN": -10.4, "r²SCAN+rVV10": -10.3, "RPBE": -9.1}, "spread_in_decades": 4.7, "rate_over_that_with_D_for_every_moving_H": 3.4}, "forward at 400 °C": {"log10_per_second": {"HSE06": -1.3, "HISS": -2.7, "r²SCAN": -0.6, "r²SCAN+rVV10": -0.6, "RPBE": 0.1}, "spread_in_decades": 2.8, "rate_over_that_with_D_for_every_moving_H": 2.3}, "reverse at 125 °C": {"log10_per_second": {"HSE06": -4.4, "HISS": -6.4, "r²SCAN": -4.0, "r²SCAN+rVV10": -3.9, "RPBE": -1.4}, "spread_in_decades": 5.0, "rate_over_that_with_D_for_every_moving_H": 2.7}, "reverse at 400 °C": {"log10_per_second": {"HSE06": 2.9, "HISS": 1.7, "r²SCAN": 3.1, "r²SCAN+rVV10": 3.2, "RPBE": 4.7}, "spread_in_decades": 3.0, "rate_over_that_with_D_for_every_moving_H": 2.2}}, "electrons_in_HSE06": {"gap of 4H-SiC, eV": 3.13, "start": {"iao_charges": {"H248": -0.1, "F249": -0.51, "H250": 0.45, "Si149": 0.93}}, "top": {"iao_charges": {"H248": -0.15, "F249": -0.53, "H250": 0.33, "Si149": 1.16}}, "end": {"iao_charges": {"H248": -0.08, "F249": -0.52, "H250": 0.12, "Si149": 1.34}}}, "ends_in_HSE06": {"start": [{"atom": "H248", "bonds_angstrom": {"Si149": 1.472}}, {"atom": "F249", "bonds_angstrom": {"H250": 0.939}}, {"atom": "H250", "bonds_angstrom": {"F249": 0.939}}, {"atom": "Si149", "bonds_angstrom": {"H248": 1.472, "C136": 1.821, "C156": 1.876, "C150": 1.911}, "bond_angles_degrees": [102.3, 107.2, 107.4, 110.3, 114.1, 114.8]}], "end": [{"atom": "H248", "bonds_angstrom": {"H250": 0.743}}, {"atom": "F249", "bonds_angstrom": {"Si149": 1.602}}, {"atom": "H250", "bonds_angstrom": {"H248": 0.743}}, {"atom": "Si149", "bonds_angstrom": {"F249": 1.602, "C136": 1.821, "C156": 1.858, "C150": 1.872}, "bond_angles_degrees": [97.1, 103.1, 105.3, 113.3, 116.4, 119.5]}]}, "near_atoms_in_HSE06_angstrom": {"start": {"H250": [0.13, -1.25, 1.07], "H248": [0.25, 0.29, -0.29], "F249": [-0.27, -0.84, 1.81], "Si149": [0.96, 0.77, -1.49], "O205": [-2.27, 0.62, 0.05], "O241": [0.44, -2.42, -0.11], "C148": [-2.55, 0.21, -1.33], "C154": [1.1, -2.38, -1.42], "C156": [2.75, 0.21, -1.34], "C136": [0.12, 0.2, -3.0], "C150": [1.12, 2.67, -1.32], "O198": [-2.05, -2.46, -0.07], "O206": [2.85, 0.86, -0.04], "Si135": [0.15, -1.67, -2.92], "Si147": [-2.58, -1.69, -1.41], "Si129": [-1.59, 0.89, -2.85], "Si181": [2.38, 2.45, 0.08], "Si179": [-0.84, -3.52, 0.06], "O218": [1.76, 2.78, 1.52], "O233": [1.26, 1.14, 3.48], "C134": [-1.61, -2.29, -2.9], "O204": [1.46, -1.31, 3.91], "Si177": [0.72, -0.02, 4.42], "O231": [-0.89, 0.06, 4.43], "Si117": [1.06, 0.85, -4.47], "Si137": [3.72, 0.86, -2.87], "Si131": [1.99, 3.33, -2.9]}, "top, those over 0.1 Å from the start": {"H250": [0.0, 0.0, 0.0], "H248": [-0.2, -0.38, -0.82], "F249": [0.68, 0.79, 0.59], "O206": [3.1, 0.95, -0.15], "O218": [1.86, 2.86, 1.55], "O233": [1.4, 1.06, 3.43], "O204": [1.18, -1.42, 3.72], "O231": [-0.87, 0.16, 4.37]}, "end, those over 0.1 Å from the start": {"H250": [-0.56, -1.12, -0.44], "H248": [-0.82, -0.72, -1.02], "F249": [0.43, 0.6, 0.0], "Si149": [1.02, 0.86, -1.47], "O241": [0.47, -2.54, -0.06], "O198": [-2.09, -2.56, -0.06], "O206": [3.01, 0.94, -0.11], "O233": [1.38, 1.01, 3.4], "O204": [1.13, -1.45, 3.72], "O231": [-0.89, 0.15, 4.38]}}, "other_routes_in_r²SCAN": ["Its top lies 0.34 eV under the given one's, and in it Si149–H248 doesn't change as named, Si129–H248 also forms, O205–H250 also forms and H248–H250 doesn't change as named.", "Its top lies 0.04 eV over the given one's."], "run_times": ["r²SCAN relaxation in our DFT code (247 atoms): 31 s on 16 vCPUs (AMD EPYC).", "r²SCAN single point with a search for lower states in our DFT code, 5 runs (247 to 249 atoms): 78 to 325 s each on 16 vCPUs (AMD EPYC, Intel Xeon).", "sketches of the reaction's routes from a model of springs: 4 s on 2 vCPUs (AMD EPYC).", "searches for saddles and their ends with a learned potential, and not DFT (249 atoms): 132 s on one shared H100.", "r²SCAN single point in our DFT code, 3 runs (249 atoms): 28 to 148 s each on 16 vCPUs (AMD EPYC, Intel Xeon).", "r²SCAN relaxation of a reaction's end in our DFT code, 7 runs (247 to 249 atoms): 63 to 311 s each on 16 vCPUs (Intel Xeon).", "r²SCAN elastic band in our DFT code, 3 runs (249 atoms): 533 to 653 s each on 16 vCPUs (AMD EPYC).", "HSE06 relaxation in our DFT code (247 atoms): 183 s on 16 vCPUs (AMD EPYC).", "HSE06 single point with a search for lower states in our DFT code (247 atoms): 29 s on one H200.", "HSE06 relaxation of a reaction's end in our DFT code, 3 runs (247 to 249 atoms): 191 to 250 s each on 16 vCPUs (AMD EPYC, Intel Xeon).", "HSE06 elastic band in our DFT code (249 atoms): 2,816 s on 16 vCPUs (AMD EPYC).", "HSE06 single point with a search for lower states in our DFT code, 4 runs (247 to 249 atoms): 1,342 to 1,782 s each on 16 vCPUs (Intel Xeon, Intel Xeon 6975P-C).", "HISS single point with a search for lower states in our DFT code, 4 runs (247 to 249 atoms): 827 to 1,739 s each on 16 vCPUs (AMD EPYC, Intel Xeon).", "HISS single point with a search for lower states in our DFT code (247 atoms): 47 s on one H200.", "RPBE single point with a search for lower states in our DFT code, 5 runs (247 to 249 atoms): 58 to 160 s each on 16 vCPUs (AMD EPYC, Intel Xeon).", "r²SCAN+rVV10 single point with a search for lower states in our DFT code, 5 runs (247 to 249 atoms): 63 to 317 s each on 16 vCPUs (AMD EPYC, Intel Xeon).", "r²SCAN displacements of hydrogen in our DFT code, 3 runs (249 atoms): 203 to 639 s each on 16 vCPUs (AMD EPYC, Intel Xeon)."]}